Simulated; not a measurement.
{"formula": "Ca(VO)2(PO4)2", "space_group": "Fdd2", "property": "dielectric response", "method": {"name": "r²SCAN+U (U = 1 eV on V) finite displacements for the vibrations and the Born charges, by forces and Berry phases, and HSE06 perturbation theory for the electronic permittivity, at 0 K, in its magnetic order", "program": "dft", "known_error": "In our tests of this method on magnetic insulators in which HSE06 gave a value, most of them with a U, the electronic permittivity was typically 5% from the measured one (12 crystals, whose mean errors reached 10%), and the static one typically 7% (15, many measured at room temperature, whose mean errors reached 21%)."}, "notes": ["Perturbation theory here doesn't take r²SCAN with spin, so the electronic permittivity is HSE06's, on the same structure.", "The indices and the reflectance, at normal incidence, hold well below the gap and above the vibrations, and the polarisability is by Clausius and Mossotti's relation. A single permittivity is a mean over directions, and the single index and the reflectance follow from the mean electronic permittivity. The principal indices are listed lowest first, and the birefringence is their spread.", "Tensors have x along a and y in the plane of a and b, and a Born tensor is that of the atom at its site's listed position, with a row for each direction of the field. An element's sites are numbered in the structure's order.", "The listed frequencies are harmonic, at Γ and transverse, with each degenerate set given once. Stability away from Γ wasn't calculated.", "The static permittivity is for a cell that keeps its shape, so it leaves out any part from a piezoelectric strain.", "The remaining notes are on the crystal's structure and ground state.", "r²SCAN+U can choose the wrong magnetic order, or give one to a crystal that really has none.", "A U can give moments to a compound with one d electron that really has none, as it does the metal SrVO₃, and VO₂, whose ions really pair."], "caution": "The crystal's structure or ground state is in some doubt; see the notes after the results.", "values": {"static_permittivity": 12.2, "electronic_permittivity": 3.54, "ionic_permittivity": 8.67, "refractive_index": 1.88, "principal_refractive_indices": [1.816, 1.884, 1.939], "birefringence": 0.123, "reflectance_below_the_gap": 0.093, "electronic_polarisability_Å3_per_formula_unit": 18.2, "static_permittivity_tensor": [[11.4, 0, 0], [0, 13.8, 0], [0, 0, 11.5]], "electronic_permittivity_tensor": [[3.76, 0, 0], [0, 3.3, 0], [0, 0, 3.55]], "born_charges_e": [{"site": "Ca", "mean": 2.59, "tensor": [[2.62, -0.02, 0], [-0.02, 2.53, 0], [0, 0, 2.63]]}, {"site": "V", "mean": 4.54, "tensor": [[5.47, 0.36, 1.32], [-0.51, 3.52, -0.11], [0.75, 0.38, 4.63]]}, {"site": "P", "mean": 4.03, "tensor": [[3.63, 0.25, -0.75], [-0.02, 4.44, 0.05], [-0.6, 0.04, 4.01]]}, {"site": "O1", "mean": -2.07, "tensor": [[-3.46, -0.17, -1.67], [-0.09, -0.95, -0.08], [-1.66, -0.07, -1.8]]}, {"site": "O2", "mean": -1.97, "tensor": [[-1.37, 0.22, 0.66], [0.32, -1.87, -0.85], [0.68, -0.84, -2.68]]}, {"site": "O3", "mean": -1.98, "tensor": [[-1.63, -0.34, -0.87], [-0.31, -1.73, -0.7], [-0.78, -0.72, -2.59]]}, {"site": "O4", "mean": -1.9, "tensor": [[-1.87, 0.59, 0.04], [0.66, -2.42, 0.39], [-0.01, 0.36, -1.4]]}, {"site": "O5", "mean": -1.94, "tensor": [[-2.07, -0.83, 0.16], [-0.74, -2.26, 0.44], [0.1, 0.45, -1.49]]}], "infrared_active_frequencies_cm-1": [96, 107, 114, 116, 127, 137, 153, 175, 187, 201, 203, 213, 218, 221, 228, 242, 248, 259, 271, 273, 275, 282, 285, 286, 300, 300, 309, 309, 320, 333, 345, 346, 360, 376, 412, 416, 447, 459, 474, 485, 490, 539, 561, 568, 586, 603, 609, 614, 619, 622, 792, 803, 966, 974, 977, 978, 985, 993, 1011, 1033, 1036, 1038, 1051, 1098, 1137], "permittivity_that_each_adds": [0.01, 1.66, 0.12, 0.0, 0.0, 0.76, 0.32, 0.0, 0.02, 0.01, 0.04, 0.16, 0.07, 0.08, 0.07, 0.02, 0.0, 0.0, 0.81, 0.03, 0.36, 0.17, 0.0, 0.03, 0.06, 0.36, 0.02, 0.18, 0.24, 0.45, 0.11, 0.23, 0.24, 0.42, 0.0, 0.04, 0.02, 0.05, 0.0, 0.04, 0.02, 0.07, 0.0, 0.03, 0.03, 0.06, 0.0, 0.0, 0.0, 0.02, 0.39, 0.15, 0.01, 0.06, 0.0, 0.08, 0.0, 0.17, 0.01, 0.06, 0.17, 0.02, 0.09, 0.0, 0.0], "other_optical_frequencies_cm-1": [96, 170, 200, 214, 231, 242, 266, 282, 311, 336, 343, 435, 471, 507, 532, 597, 611, 973, 975, 1012, 1062, 1088], "highest_polar_longitudinal_frequency_cm-1": 1159}, "structure": {"cell": {"a": 11.671, "b": 15.824, "c": 7.207}, "sites": [["Ca", "8a", 0, 0, 0], ["V", "16b", 0.1112, 0.1186, 0.6063], ["P", "16b", 0.0004, 0.2077, 0.9951], ["O", "16b", 0.0006, 0.0831, 0.493], ["O", "16b", 0.0116, 0.1481, 0.8286], ["O", "16b", 0.0137, 0.3493, 0.6661], ["O", "16b", 0.1049, 0.2338, 0.4774], ["O", "16b", 0.108, 0.264, 0.012]], "relaxed_in": "r²SCAN+U (U = 1 eV on V)", "starting_structure": "a measured one from the Crystallography Open Database"}, "ground_state": {"method": "r²SCAN+U", "program": "dft", "energy_above_hull_meV_per_atom": 0, "magnetic_order": "ferromagnetic", "kind_of_order_is_decided_in_this_method": false}, "notes_on_the_results": {"notes": ["Of the 8.67 that the ions add to the mean permittivity, 1.66 comes from the vibration at 107 cm⁻¹ (kinetic energy 80% Ca and 12% O), 0.81 from that at 271 cm⁻¹ (53% O, 30% V and 11% Ca) and 0.76 from that at 137 cm⁻¹ (47% O, 38% Ca and 12% P). The polar vibrations' mean frequency, weighted by what each adds and taken over inverse squares, is 182 cm⁻¹.", "The lowest optical vibration's kinetic energy is 57% O, 22% P and 20% Ca, and the highest one's 60% O and 40% P.", "For comparison, the crystal was relaxed again and calculated wholly in PBEsol, with a U of 2.4 eV on V. Its volume there is 0.4% smaller. That gives a mean electronic permittivity of 4.19 and a static one of 14.3, with the lowest vibration at 88 cm⁻¹. That relaxation, and any run in PBEsol with phonons or Berry phases, count in this record's times, but not in its values.", "The remaining notes are on the crystal's structure and ground state.", "The magnetic order is undecided, since the lowest states are too close to rank with confidence.", "The gap depends on the order: in r²SCAN+U and on the same k-points, another state, with opposed spins and no net moment, has a gap that is 0.09 eV wider."]}, "run_times": {"this_property": ["r²SCAN+U finite-difference Γ-point phonons with their ground state (30 atoms, 48 k-points, spin-polarised): 34 min on 16 vCPUs (AMD EPYC).", "r²SCAN+U single point with Berry-phase polarisation, 46 runs (30 atoms, 5×5×5 k-mesh, spin-polarised): 2.0 to 5.7 min each on 16 vCPUs (AMD EPYC), summing to 3.3 h.", "HSE06 single point (30 atoms, 16 k-points, spin-polarised): 4.2 min on 16 vCPUs (AMD EPYC).", "HSE06 DFPT permittivity and Born charges with their ground state (30 atoms, 16 k-points, spin-polarised): 20 min on 32 vCPUs (AMD EPYC).", "PBEsol+U single point, 2 runs (30 atoms, 32 k-points, spin-polarised): 29 to 41 s each on 4 vCPUs (AMD EPYC).", "PBEsol+U single point (30 atoms, 135 k-points, spin-polarised): 30 s on 16 vCPUs (AMD EPYC).", "PBEsol+U search for the lowest filling of the orbitals (30 atoms, 12 k-points, spin-polarised, light settings): 22 s on 4 vCPUs (AMD EPYC).", "PBEsol+U relaxation (30 atoms, 32 k-points, spin-polarised, 6 steps): 22 s on 16 vCPUs (AMD EPYC).", "PBEsol+U single point with band energies, 3 runs (30 atoms, 135 k-points, spin-polarised): from 32 s (bands at 6 k-points) to 72 s (bands at 64 k-points) on 16 vCPUs (AMD EPYC), summing to 2.4 min.", "PBEsol+U DFPT Γ-point phonons, permittivity and Born charges with their ground state (30 atoms, 48 k-points, 96-point k-mesh for the field's response in a reduced basis, spin-polarised): 44 min on 16 vCPUs (AMD EPYC).", "Together these used 87 vCPU-hours."]}}